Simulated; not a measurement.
{"formula": "AgCuGa2Te2Se2", "space_group": "C2", "property": "point defect", "of": {"defect": "Sr on Ag's site"}, "method": {"name": "r²SCAN+rVV10 supercell at one k-point, searched from several starting structures in PBEsol, corrected for its size, and set against HSE06's band edges", "program": "VASP 6.6.1, with our DFT code for the band edges and the permittivity, and pydefect 0.10.1 for the correction", "known_error": "Twenty donors' levels were 0.15 eV from measured ones on average, but the seven deeper than 0.1 eV were 0.4 off and the worst 1.4; formation energies were 0.5 eV off for Schottky and Frenkel pairs, nearly all in halides, and a like calculation of neutral oxygen vacancies was 0.8 eV off."}, "notes": ["Charges from +1 to −1 were calculated, in a supercell of 48 atoms whose images lie 11.1 Å apart. There, at one mean-value k-point, away from Γ, VASP relaxed eleven defect structures with PBEsol, and then, with r²SCAN+rVV10, the best at each charge that the defect held. A relaxation stops, often at its first step in the second functional, once it is predicted to gain under 4 meV more in the first or 8 meV in the second, and that gain is counted. One that runs out of steps may have up to 50 meV left. The size correction (after Kumagai and Oba) uses a static permittivity of 12.0 to 12.6 by axis.", "Only the nearest neighbours are listed, so longer bonds may be left out.", "The remaining notes are on the crystal's structure and ground state.", "r²SCAN+rVV10 puts Cu's and Ag's filled d levels too high, so such a compound's gap is typically 0.6 to 1.1 eV too narrow, and can close.", "With spin–orbit coupling a gap in r²SCAN+rVV10 is usually too narrow, so it needn't be nearer the real one than the gap without."], "caution": "Some of these results are doubtful; see the notes after them.", "values": {"host_band_gap_eV": 1.19, "stable_charges": [1, 0], "transition_levels": [{"charges": "+1/0", "above_valence_band_eV": 1.18, "below_conduction_band_eV": 0.01, "kind": "shallow donor"}], "formation_energy_with_fermi_level_at_valence_band_top_eV": {"+1": 1.21, "0": 2.39, "-1": 3.73}, "formation_energy_with_fermi_level_in_mid_gap_eV": 1.8, "growth_for_these_energies": {"favours_the_defect": "most", "chemical_potentials_from_elements_at_0_K_eV": {"Sr": -4.27, "Ag": 0.0}, "in_equilibrium_with": ["the phases into which the crystal would decompose, in its place", "elemental Ag", "solid AgGaTe₂ from the Materials Project", "solid CuGaSe₂ from the Materials Project", "solid CuGaTe₂ from the Materials Project", "solid SrGa₂Se₄ from the Materials Project"]}}, "structure": {"cell": {"a": 8.38, "b": 11.56, "c": 5.911, "beta": 134.21}, "sites": [["Ag", "2a", 0, 0, 0], ["Cu", "2b", 0, 0.7792, 0.5], ["Ga", "2a", 0, 0.5096, 0], ["Ga", "2b", 0, 0.2717, 0.5], ["Te", "4c", 0.2378, 0.6477, 0.9853], ["Se", "4c", 0.2315, 0.3855, 0.466]], "relaxed_in": "r²SCAN+rVV10", "starting_structure": "a calculated one from the Materials Project"}, "ground_state": {"method": "r²SCAN+rVV10", "program": "our DFT code", "energy_above_hull_meV_per_atom": 34, "magnetic_order": "none"}, "notes_on_the_results": {"notes": ["Aligned by the mean electrostatic potential, HSE06's valence-band top lies 0.37 eV below r²SCAN+rVV10's, and its conduction-band bottom 0.23 eV above r²SCAN+rVV10's, whose gap is 0.59 eV with the supercell's settings. These values leave out spin–orbit coupling, which narrows the ground state's gap by 0.12 eV. Unless it is said below, a deep level stays put while those edges move, so its depth changes by that edge's shift.", "The level (+1/0) is shallow: no deeper state of its electron was found by a search that began in PBEsol, and a hydrogen-like model with a calculated band mass of 0.11 free-electron masses binds it by under 0.01 eV. No negative state was found to be stable in the gap (though the crossing (+1/−1) lies only 0.07 eV inside the conduction band).", "At a charge of +1, it has 2 Se at 2.84 Å and 2 Te at 3.20 Å, where Ag had 2 Se at 2.62 Å and 2 Te at 2.74 Å, and lies 0.8 Å off the site.", "At a charge of −1 it or the atoms near it can rearrange, but the best such structure that was found misses being stable by 0.15 eV where it comes nearest: it has 2 Se at 2.85 to 2.91 Å, 1 Ga at 3.08 Å, 4 Te at 3.25 to 3.57 Å and 1 Cu at 3.47 Å, where Ag had 2 Se at 2.62 Å and 2 Te at 2.74 Å, and lies 1.1 Å off the site, and one Se atom has moved 1.0 Å away from the defect's site.", "These energies put the crystal 34 meV per atom above its competing phases of other formulas, so it is taken as level with them, which narrows the chemical potentials' range or fixes them.", "At a charge of −1 at least one starting structure didn't settle, or rearranged the whole cell, and is left out."]}, "run_times": {"this_property": ["Our DFT code, r²SCAN single point, 2 runs (8 atoms): 11 s (48 k-points) and 45 s (200 k-points) on 4 vCPUs (Intel Xeon).", "Our DFT code, r²SCAN single point with band energies, 3 runs (8 atoms): from 13 s (112 k-points, bands at 4 k-points) to 39 s (120 k-points, bands at 180 k-points) on 4 vCPUs, summing to 75 s.", "Our DFT code, HSE06 single point with band energies (8 atoms, 75 k-points, bands at 2 k-points): 1.9 min on 16 vCPUs (Intel Xeon 6975P-C).", "Our DFT code, r²SCAN DFPT Γ-point phonons, permittivity and Born charges with their ground state (8 atoms, 200 k-points, further k-points of its own for the field's response): 2.9 min on 16 vCPUs (AMD EPYC).", "pydefect, finite-size charge corrections, 10 runs: 1 to 2 s each on 4 vCPUs (AMD EPYC), summing to 15 s.", "Its runs, timed or not, include those on the perfect crystal, and any on an element, but not those behind its hull of competing phases."]}}